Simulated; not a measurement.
{"formula": "LiInSe2", "space_group": "R-3m", "property": "refractive index and optical absorption", "method": {"name": "r²SCAN by independent particles, moved to HSE06's gap, without excitons, local fields, phonons or spin–orbit coupling", "program": "dft", "known_error": "In our tests on 54 crystals with direct gaps over 1.2 eV, it missed the refractive index measured below the gap by 3% on average, while Abbe numbers were about a quarter too high, and absorption near the edge was often only half the measured."}, "notes": ["The onsets share the error of HSE06's gap. In our tests on 150 semiconductors to which it gave 1 to 4 eV, HSE06 missed the measured gap by 0.3 eV on average, and was up to about 1 eV too narrow in ionic ones.", "Coordinates of k are in the reciprocal axes of the conventional cell.", "The remaining notes are on the crystal's structure and ground state.", "A real form can lie above another if it is made at high pressure or temperature. DFT can also misrank two forms, as r²SCAN puts rutile above anatase, and hcp Co above bcc.", "The gap in r²SCAN is typically 20 to 30% too narrow, by our tests."], "caution": "Some of these results are doubtful; see the notes after them.", "structure": {"cell": {"a": 3.927, "c": 19.51}, "sites": [["Li", "3a", 0, 0, 0], ["In", "3b", 0, 0, 0.5], ["Se", "6c", 0, 0, 0.2477]], "relaxed_in": "r²SCAN", "starting_structure": "a calculated one from the Materials Project"}, "values": {"refractive_index_at_long_wavelengths": 2.71, "electronic_permittivity": 7.34, "refractive_index_at_589_nm": 2.97, "refractive_index_at_589_nm_by_polarisation": {"across c": 3.0, "along c": 2.92}, "birefringence_at_long_wavelengths": 0.067, "birefringence_at_589_nm": 0.079, "abbe_number": null, "onset_of_direct_absorption_at_1_per_μm_eV": 2.58, "onset_above_band_gap_eV": 0.96, "onset_of_direct_absorption_at_10_per_μm_eV": 3.24, "direct_absorption_at_589_nm_per_μm": 0.19, "efficiency_of_an_ideal_solar_cell_0.5_μm_thick_by_direct_absorption_percent": 9.4}, "measured": ["Measured on LiInSe2 (Pna21): refractive index 2.6035 (single crystal, at 500 nm, greatest principal value, as-grown crystal, n_Z).", "Measured on LiInSe2 (Pna21): refractive index 2.2977 (single crystal, at 1000 nm, least principal value, as-grown crystal, n_X).", "Measured on LiInSe2 (Pna21): refractive index 2.5178 (single crystal, at 550 nm, middle principal value, as-grown crystal, n_Y).", "Measured on LiInSe2 (Pna21): refractive index 2.3486 (single crystal, at 1000 nm, greatest principal value, as-grown crystal, n_Z).", "Measured on LiInSe2 (Pna21): refractive index 2.4331 (single crystal, at 650 nm, middle principal value, as-grown crystal, n_Y).", "Measured on LiInSe2 (Pna21): refractive index 2.4758 (single crystal, at 600 nm, greatest principal value, as-grown crystal, n_Z).", "Measured on LiInSe2 (Pna21): refractive index 2.4118 (single crystal, at 600 nm, least principal value, as-grown crystal, n_X).", "Measured on LiInSe2 (Pna21): refractive index 2.339 (single crystal, at 1000 nm, middle principal value, as-grown crystal, n_Y).", "Measured on LiInSe2 (Pna21): refractive index 2.3818 (single crystal, at 650 nm, least principal value, as-grown crystal, n_X)."], "ground_state": {"method": "r²SCAN", "program": "dft", "energy_above_hull_meV_per_atom": 65, "magnetic_order": "none"}, "notes_on_the_results": {"notes": ["Every transition is moved up by 0.35 eV, which makes the least direct gap 1.87 eV, as in HSE06. The band gap in HSE06 is 1.61 eV, and without phonons nothing is absorbed between the two.", "The transition across r²SCAN's least direct gap, at the zone-boundary point k = (0, 0.5, 1), is forbidden or nearly so: its Kane energy 2|p|²/m is under 0.01 eV. The first transition at that point whose mean Kane energy is 1 eV or more lies 1.79 eV higher.", "Direct absorption that is under 1 per μm, but can still matter in a thick piece, begins at the least direct gap of 1.87 eV.", "The polarisations' onsets lie close together: their spread, from where one reaches 1 per μm to where all do, is 0.05 eV.", "Up to 9 eV, the mean ε₂, smoothed by 0.1 eV, has peaks of 13 at 4.4 eV, 12 at 6.0 eV and 6.0 at 8.3 eV.", "Light of 589 nm lies above the direct gap, so the index there is the real part of a complex one, which we haven't tested and which can change fast with the wavelength. The mean index rises by 0.2555 from 656 to 486 nm, for an Abbe number of 7.7, which doesn't count, since the crystal absorbs at or near those wavelengths.", "Sunlight (AM1.5G) offers 25.0 mA/cm² above the band gap of 1.61 eV, of which a film 500 nm thick on a mirror, with no reflection at its front, absorbs 7.9 by direct transitions. With only the radiative loss of a perfect absorber with that gap, a film's efficiency would be 9.4%.", "The remaining notes are on the crystal's structure and ground state.", "The crystal lies 65 meV per atom above another structure of this formula, one from the Materials Project in space group I-42d."]}, "run_times": {"this_property": ["HSE06 single point with band energies, 2 runs (4 atoms, 196 k-points): 10 s (bands at 1 k-point) and 12 s (bands at 2 k-points) on 16 vCPUs (Intel Xeon).", "r²SCAN single point with independent-particle optics (4 atoms, 196 k-points, 42 bands, k·p interpolation between the k-points): 14 s on 4 vCPUs (AMD EPYC).", "r²SCAN single point with independent-particle optics (4 atoms, 196 k-points, 1 k-point for the optics, 8 empty bands): 4 s on 4 vCPUs (AMD EPYC).", "Together these used 7.1 vCPU-minutes."]}}